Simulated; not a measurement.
{"formula": "CrSnIrO6", "space_group": "P4_2nm", "property": "electric field gradients and quadrupole couplings", "method": {"name": "r²SCAN+U (U = 1 eV on Cr)", "program": "dft", "known_error": "These runs use the DFT code's usual PAW data, as the ground state did."}, "notes": ["The gradients are for atoms at rest. Vzz is the tensor's principal value of largest size. A coupling is the size of eQVzz/h, for the isotope's tabulated quadrupole moment Q (Stone, IAEA, INDC(NDS)-0833, 2021). A site's number counts its element's sites in the structure's order.", "Spin–orbit coupling is left out, which can move the gradients at and beside Sn and Ir. In our tests it moved some heavy elements' by next to nothing, and Bi's in Bi₂Se₃ by over half.", "The gradients are those of the magnetic state, whose order, uneven filling of the orbitals or slight distortion can give a site a gradient or an asymmetry that the structure's symmetry forbids. Where it makes a site's atoms differ, the largest is given. An NQR line leaves out the hyperfine field of that order, which would split it.", "The gradient at Ir depends on how its open d shell is filled, which spin–orbit coupling, left out here, can change. In our tests on four salts of Fe with nearly degenerate d orbitals, the splittings were mostly 1.6 to 3 times too large.", "The remaining notes are on the crystal's structure and ground state.", "The magnetic orders were compared without spin–orbit coupling, which is strong on Ir, and can change which is lowest.", "r²SCAN+U can choose the wrong magnetic order, or give one to a crystal that really has none."], "caution": "Some of these results are doubtful; see the notes after them.", "structure": {"cell": {"a": 4.579, "c": 9.359}, "sites": [["Cr", "2a", 0, 0, 0], ["Sn", "2a", 0, 0, 0.3311], ["Ir", "2a", 0, 0, 0.6648], ["O", "4c", 0.1847, 0.1847, 0.8332], ["O", "4c", 0.1966, 0.1966, 0.5036], ["O", "4c", 0.1998, 0.1998, 0.1601]], "relaxed_in": "r²SCAN+U (U = 1 eV on Cr)", "starting_structure": "a calculated one from the Alexandria database"}, "values": {"sites": {"Cr": {"Vzz_1e21_V_per_m2": 2.03, "asymmetry": 0.29, "isotope": "53Cr", "quadrupole_coupling_size_MHz": 7.37, "highest_NQR_line_MHz": 3.74}, "Sn": {"Vzz_1e21_V_per_m2": 8.31, "asymmetry": 0.27}, "Ir": {"Vzz_1e21_V_per_m2": 24.1, "asymmetry": 0.18, "Vzz_axis": "at right angles to c (towards a neighbouring O)", "isotope": "191Ir", "quadrupole_coupling_size_MHz": 475, "highest_NQR_line_MHz": 239}, "O1": {"Vzz_1e21_V_per_m2": -7.4, "asymmetry": 0.92, "isotope": "17O", "quadrupole_coupling_size_MHz": 4.58, "highest_NQR_line_MHz": 1.23}, "O2": {"Vzz_1e21_V_per_m2": -7.59, "asymmetry": 0.81, "isotope": "17O", "quadrupole_coupling_size_MHz": 4.7, "highest_NQR_line_MHz": 1.28}, "O3": {"Vzz_1e21_V_per_m2": -8.38, "asymmetry": 0.9, "isotope": "17O", "quadrupole_coupling_size_MHz": 5.19, "highest_NQR_line_MHz": 1.4}}}, "ground_state": {"method": "r²SCAN+U", "program": "dft", "energy_above_hull_meV_per_atom": 43, "magnetic_order": "ferrimagnetic"}, "notes_on_the_results": {"notes": ["By Löwdin's projections in the DFT code, Ir's d orbitals hold 6.78 electrons, and dxy + dx²−y² − (dxz + dyz)/2 − dz² is +0.41, with z along the axis of Vzz. These counts move charge from anions to cations, so they compare only between sites with like neighbours, and to about 0.03 electron. A positive imbalance makes Vzz more positive, but uneven p orbitals, which aren't counted, often outweigh it.", "The gradient at Ir is less sure than the known error says.", "Where the asymmetry is near 1, Vzz's sign and axis say little.", "The remaining notes are on the crystal's structure and ground state.", "The electrons with a U may settle in several states, and this is the lowest that a search found in this cell.", "The crystal has moments on Ir, which has no U, and in our tests on such compounds so narrow a gap in r²SCAN+U was typically a seventh of HSE06's.", "We don't give the band gap with spin–orbit coupling, which is in doubt."]}, "run_times": {"this_property": ["r²SCAN+U single point with electric field gradients (18 atoms, 512 k-points, spin-polarised): 2.0 min on 4 vCPUs (Intel Xeon).", "r²SCAN+U single point (18 atoms, 512 k-points, spin-polarised): 56 s on 16 vCPUs (AMD EPYC).", "Together these used 23 vCPU-minutes."]}}